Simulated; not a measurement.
{"formula": "Mg5NiAg2", "space_group": "Pbam", "property": "electric field gradients and quadrupole couplings", "method": {"name": "r²SCAN", "program": "our DFT code", "known_error": "In our tests on 74 crystals, 83 quadrupole couplings of various elements lay typically 10% from the measured ones, and within 25% four times in five, though small ones can be far off."}, "notes": ["The gradients are for atoms at rest. Vzz is the tensor's principal value of largest size. A coupling is the size of eQVzz/h, for the isotope's tabulated quadrupole moment Q (Stone, IAEA, INDC(NDS)-0833, 2021). A site's number counts its element's sites in the structure's order.", "The gradient at Ni is less sure than the known error says. In our repeats of gradients over 0.3 × 10²¹ V/m² that passed our other checks, our DFT code's and VASP's sizes differed by over a quarter at 17 of 48 sites of Ni and 12 of 44 of Ir, against 4% of all others."], "caution": "Some of these results are doubtful; see the notes after them.", "values": {"sites": {"Mg1": {"Vzz_1e21_V_per_m2": 0.74, "asymmetry": 0.32, "Vzz_axis": "towards a neighbouring Mg", "isotope": "25Mg", "quadrupole_coupling_size_MHz": 3.55, "highest_NQR_line_MHz": 1.04}, "Mg2": {"Vzz_1e21_V_per_m2": -0.26, "asymmetry": 0.82, "Vzz_axis": "towards a neighbouring Ni", "isotope": "25Mg", "quadrupole_coupling_size_MHz": 1.27, "highest_NQR_line_MHz": 0.345}, "Mg3": {"Vzz_1e21_V_per_m2": -0.42, "asymmetry": 0.96, "Vzz_axis": "along c", "isotope": "25Mg", "quadrupole_coupling_size_MHz": 2.0, "highest_NQR_line_MHz": 0.533}, "Ni": {"Vzz_1e21_V_per_m2": 0.87, "asymmetry": 0.36, "isotope": "61Ni", "quadrupole_coupling_size_MHz": 3.42, "highest_NQR_line_MHz": 1.75}, "Ag": {"Vzz_1e21_V_per_m2": 3.31, "asymmetry": 0.21}}}, "structure": {"cell": {"a": 5.718, "b": 11.127, "c": 4.484}, "sites": [["Mg", "2a", 0, 0, 0], ["Mg", "4g", 0.1067, 0.2706, 0], ["Mg", "4h", 0.1654, 0.6053, 0.5], ["Ni", "2c", 0, 0.5, 0], ["Ag", "4h", 0.1623, 0.8678, 0.5]], "relaxed_in": "r²SCAN", "starting_structure": "a calculated one from the Alexandria database"}, "ground_state": {"method": "r²SCAN", "program": "our DFT code", "energy_above_hull_meV_per_atom": 50, "magnetic_order": "none"}, "notes_on_the_results": {"notes": ["At Mg2, a coarser mesh of k-points changes the gradient by 18%.", "At Mg3, a coarser mesh of k-points changes the gradient by 8%.", "At Ni and Ag, a coarser mesh of k-points may change the gradient by up to a quarter, or by 0.04 × 10²¹ V/m² where it is small.", "Where the asymmetry is near 1, Vzz's sign and axis say little."]}, "run_times": {"this_property": ["Our DFT code, r²SCAN single point with electric field gradients, 2 runs (16 atoms): 21 s (336 k-points) and 63 s (640 k-points) on 16 vCPUs (Intel Xeon)."]}}